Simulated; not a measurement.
{"title": "On chlorinated monoclinic HfO₂(-111), with 9.2 Cl per nm², one Hf atom takes 3 acnac in exchange for the surface's halide", "sort": "ligand exchange", "process": "A model of a step in thermal atomic layer etching. Materials and reagents are varied systematically, so this pair needn't be a known or workable etch.", "surface": "chlorinated monoclinic HfO₂(-111), with 9.2 Cl per nm². The reacting atom is one of the top Hf atoms, chosen for its bonds to Cl. As prepared it has 4 O and 3 Cl as neighbours, of which no Cl is terminal. But the starting surface here is a rebuilt form that a search found, 0.76 eV below the prepared one in r²SCAN+rVV10, in which the Hf atom has already come out onto the surface, 3.2 Å from its site, and has 5 Cl and 1 O as neighbours. Some O and Cl have also changed sites.", "notation": "Each energy is that of its equation's right side less the left, so it's negative where energy is released. What isn't in square brackets is a gas. acnac is 4-iminopent-2-en-2-olate.", "series": [{"series": "On chlorinated monoclinic HfO₂(-111), with 9.2 Cl per nm², one Hf atom takes 3 of an anionic ligand in exchange for the surface's halide", "what_changes": "the ligand", "here": "acnac"}, {"series": "On chlorinated monoclinic HfO₂(-111), with 9.2 Cl per nm², one Hf atom takes one acnac after another", "what_changes": "their number", "here": 3}], "method": {"slab": "The slab was cut from the bulk crystal, with 3 trilayers, of which the lowest is held. Some of the top layer's O were each exchanged for two Cl, at places that were sought with the learned potential PET-MAD and ranked in r²SCAN+rVV10. Its back has the same ending, which is held too. For this record DFT relaxed all but the 42 held atoms of the slab's 120 (Hf₃₆O₆₀Cl₂₄), in a periodic cell of 11.87 by 12.09 Å at 114° (1.31 nm²) that is 30 Å high.", "dft": "Plane-wave PAW DFT in our DFT code, with a cutoff of 570 eV (around which the plane waves fade out), the Γ point alone, Gaussian smearing of 0.02 eV and a dipole correction. Each gas is one molecule in a box, at the same cutoff. Structures were converged on r²SCAN+rVV10's own forces, to 0.03 eV/Å unless a doubt says otherwise, by our optimiser, in which a learned potential only chooses the next point. Each energy is then a single point with a search for lower electronic states, magnetic ones included. The values in HSE06-D3(BJ), rev-vdW-DF2, RPBE and ωB97M-V are such single points on r²SCAN+rVV10's structures, and not those methods' own minima or saddles. RPBE has no dispersion term, so can put a state that dispersion binds, as it does a large adsorbed molecule, far too high.", "search": "Each changed surface was searched with the potential PET-MAD-S 1.6, learned from r²SCAN without spin, with D3(BJ) added, in 288 to 624 relaxations from random starts, short hot dynamics, ligands placed anew and hops of anions. Only forms in which every ligand is whole and bonded to the reacting atom, and no other metal atom has moved by over 1.6 Å, were counted. Those counts include a deeper search, from new starts and with more moves of anions, for the starting surface, the surface with 2 acnac on its Hf atom and 2 Cl fewer, the surface with 3 acnac on its Hf atom and 3 Cl fewer and the surface without its Hf atom and 4 Cl. The prepared surface stays the start unless DFT puts another form over 0.1 eV lower. The vacancy was also searched without the limit on moves, which gained 0.1 eV at most. More starts were then made from these states' forms and their relatives' (with other ligands, or more or fewer, on this slab or a like one), and most were first relaxed and ranked with a second learned potential. Such a start led DFT to the given form of [the starting surface]. This record's counts and times leave out that ranking, and the starts that weren't kept. Molecules' shapes and spins were searched with the learned potential OrbMol-v2. DFT relaxed the lowest one or few of each, and its own lowest is given. A lower form may exist."}, "known_errors": ["This sort missed our check against the temperatures at which chlorosilanes and TiCl₄ begin to etch fluoride powders, which tests only an order. Over 17 cases, the energy of an atom's whole removal from one flat face in r²SCAN+rVV10 put 28 of 38 like pairs (74%) in the measured order, where the mark was 75% and chance gives 50%. Those cases rest on seven slabs, and no other ligand or sort of surface was tested.", "A search with twice the effort and another seed led DFT to a form of one of the changed surfaces over 0.1 eV lower in 11 of 46 repeated cases (by up to 1.33 eV). Those repeats were made without any deeper search. On halides, slabs with 1.5 to 2.1 times the atoms changed 12 cases' energies by 0.076 eV on average (2.1% of their mean size), and by at most 0.22. VASP, on the same structures and where it found the same total moments, changed 26 cases' energies by 0.035 eV on average (1.3% of their mean size), and by at most 0.18. A finer k-mesh changed 24 cases' energies by 0.007 eV on average (0.2% of their mean size), and by at most 0.08.", "With two or more ligands on the atom, one search alone can miss a far lower form. ", "Molecules and crystals passed our check of the changes between like cases, against measured or tabulated enthalpies, which include the vibrations that these energies lack. r²SCAN+rVV10's mean errors, with their shares of the enthalpies' mean size, were 0.17 eV (5%) for 19 sublimations of halides, 0.10 eV (9%) for 13 gaseous dimers and adducts, 0.31 eV (33%) for 9 gas reactions that each exchange two to four F for Cl (half of it from InF₃ alone) and 0.33 eV (35%) for 4 reactions that form gaseous acetylacetonates. In the first two groups its values mostly lie above the enthalpies. On r²SCAN+rVV10's structures the four shares were 4, 8, 50 and 52% in HSE06-D3(BJ); 11, 10, 39 and 46% in rev-vdW-DF2; 43, 42, 41 and 53% in RPBE; 4, 5, 35 and 24% in ωB97M-V.", "Energies are electronic ones, extrapolated to no smearing, with no zero-point, thermal or entropy terms and no spin–orbit coupling. They hold for this slab and coverage, and the slab's size wasn't varied for this case.", "These are differences between minima. No barrier was calculated, nor any decomposition of the ligands, and each gas is the one written molecule, though some would condense or form larger ones."], "doubts": ["Its Cl are crowded, as close as about 3 Å, so taking one off also releases strain."], "values": [{"quantity": "energy to take up the last ligand from its acid", "definition": "[the surface with 2 acnac on its Hf atom and 2 Cl fewer] + Hacnac → [the surface with 3 acnac on its Hf atom and 3 Cl fewer] + HCl", "eV": {"r²SCAN+rVV10": 0.32, "HSE06-D3(BJ)": 0.39, "rev-vdW-DF2": 0.37, "RPBE": 1.11, "ωB97M-V": 0.23}, "agreement": "The 4 methods with dispersion agree on the sign, and span 0.16 eV, or 50% of r²SCAN+rVV10's value. RPBE, without dispersion, has the same sign as r²SCAN+rVV10."}, {"quantity": "energy for the atom to leave with its ligands", "definition": "[the surface with 3 acnac on its Hf atom and 3 Cl fewer] → [the surface without its Hf atom and 4 Cl] + HfCl(acnac)₃", "eV": {"r²SCAN+rVV10": 2.3, "HSE06-D3(BJ)": 2.66, "rev-vdW-DF2": 1.77, "RPBE": -1.84, "ωB97M-V": 2.7}, "agreement": "The 4 methods with dispersion agree on the sign, and span 0.93 eV, or 40% of r²SCAN+rVV10's value. RPBE, without dispersion, has the opposite sign to r²SCAN+rVV10."}, {"quantity": "energy for the atom to leave as its plain halide", "definition": "[the starting surface] → [the surface without its Hf atom and 4 Cl] + HfCl₄", "eV": {"r²SCAN+rVV10": 2.27, "HSE06-D3(BJ)": 2.53, "rev-vdW-DF2": 1.85, "RPBE": 0.02, "ωB97M-V": 2.51}, "agreement": "The 4 methods with dispersion agree on the sign, and span 0.68 eV, or 30% of r²SCAN+rVV10's value."}, {"quantity": "energy of the whole removal from this site", "definition": "[the starting surface] + 3 Hacnac → [the surface without its Hf atom and 4 Cl] + HfCl(acnac)₃ + 3 HCl", "eV": {"r²SCAN+rVV10": 1.87, "HSE06-D3(BJ)": 2.28, "rev-vdW-DF2": 1.63, "ωB97M-V": 1.86}}], "notes": ["With 2 acnac, 1 of the surface's own O has changed site. That state's energy includes this, on which the methods can differ much.", "With 2 acnac, the Hf atom has moved 3.0 Å from its place in the rebuilt surface.", "With 3 acnac, 1 of the surface's own O has changed site. That state's energy includes this, on which the methods can differ much.", "With 3 acnac, the Hf atom has moved 2.9 Å from its place in the rebuilt surface.", "Around the vacancy, 1 of the surface's own O has changed site. That state's energy includes this, on which the methods can differ much."], "states": {"about": "All of these are r²SCAN+rVV10's, unless a key names another method. An atom's number is its place in the cell, and a bonded neighbour is any atom within about 1.3 times the sum of the covalent radii. A slab's gap and edges are those of the whole thin slab at its k-points, surface states and underside included, so they aren't the material's own. Where a molecule has no bound empty level, its LUMO is a state of its box. The dipole is the whole cell's, and is positive where its positive end is on top. Numbers differ from state to state. Positions are those of the reacting atom, its ligands and their bonded neighbours, or of the atoms around a vacancy, with the vacuum along +z.", "each": [{"state": "the starting surface", "formula": "Hf₃₆O₆₀Cl₂₄", "other_starts_relaxed_by_dft_lie_higher_by_eV": [0.72, 0.72, 0.75, 0.76], "bonded_neighbours_Å": {"Hf107": "O104 2.06, Cl109 2.29, Cl110 2.34, Cl120 2.50, Cl114 2.52, Cl116 2.86"}, "bonds_that_tie_it_to_the_surface_Å": {"Hf107": [2.06, 2.5, 2.52, 2.86]}, "bader_charges_e": {"Hf107": 2.5}, "gap_eV": {"r²SCAN+rVV10": 3.55, "HSE06-D3(BJ)": 4.51}, "band_edges_from_the_vacuum_eV": {"r²SCAN+rVV10": {"highest_filled": -7.9, "lowest_empty": -4.36}, "HSE06-D3(BJ)": {"highest_filled": -8.5, "lowest_empty": -4.0}}, "dipole_e_Å": -0.1, "positions_Å": "O104 6.71 9.08 15.71; Hf107 6.29 8.54 17.65; Cl109 7.94 8.76 19.23; Cl110 4.61 7.65 19.00; Cl114 7.03 6.25 16.92; Cl116 3.93 8.69 16.04; Cl120 5.54 10.93 17.63"}, {"state": "the surface with 2 acnac on its Hf atom and 2 Cl fewer", "formula": "Hf₃₆C₁₀H₁₆N₂O₆₂Cl₂₂", "other_starts_relaxed_by_dft_lie_higher_by_eV": [0.2, 0.32, 2.41, 2.41, 2.51, 2.53], "bonded_neighbours_Å": {"Hf107": "O119 1.97, O104 2.03, O134 2.15, N125 2.21, Cl109 2.38, Cl116 2.71"}, "bonds_that_tie_it_to_the_surface_Å": {"Hf107": [2.03, 2.71]}, "ligands'_bonds_to_metal_atoms_Å": ["acnac: O119–Hf107 1.97, N125–Hf107 2.21", "acnac: O134–Hf101 2.40, O134–Hf107 2.15, N140–Hf108 2.24"], "rise_from_its_starting_place_Å": 0.16, "bader_charges_e": {"Hf107": 2.64, "O119": -1.24, "N125": -1.35, "O134": -1.3, "N140": -1.34, "sum over the ligands": -1.15}, "gap_eV": {"r²SCAN+rVV10": 3.06, "HSE06-D3(BJ)": 3.89}, "dipole_e_Å": 1.1}, {"state": "the surface with 3 acnac on its Hf atom and 3 Cl fewer", "formula": "Hf₃₆C₁₅H₂₄N₃O₆₃Cl₂₁", "other_starts_relaxed_by_dft_lie_higher_by_eV": [0.0, 0.06, 2.61, 2.62, 2.72, 2.8], "bonded_neighbours_Å": {"Hf107": "O148 2.02, O104 2.10, O133 2.15, O118 2.18, N154 2.20, N139 2.20, Cl115 2.94"}, "bonds_that_tie_it_to_the_surface_Å": {"Hf107": [2.1, 2.94]}, "ligands'_bonds_to_metal_atoms_Å": ["acnac: O118–Hf101 2.45, O118–Hf107 2.18, N124–Hf108 2.25", "acnac: O133–Hf107 2.15, N139–Hf107 2.20", "acnac: O148–Hf107 2.02, N154–Hf107 2.20"], "rise_from_its_starting_place_Å": 0.34, "bader_charges_e": {"Hf107": 2.71, "O118": -1.3, "N124": -1.33, "O133": -1.26, "N139": -1.34, "O148": -1.23, "N154": -1.35, "sum over the ligands": -1.86}, "gap_eV": {"r²SCAN+rVV10": 3.18, "HSE06-D3(BJ)": 4.0}, "band_edges_from_the_vacuum_eV": {"r²SCAN+rVV10": {"highest_filled": -5.16, "lowest_empty": -1.98}, "HSE06-D3(BJ)": {"highest_filled": -5.61, "lowest_empty": -1.61}}, "dipole_e_Å": 1.71, "positions_Å": "Hf101 5.11 10.72 15.02; O104 3.68 9.36 15.89; Hf107 3.53 9.44 17.99; Hf108 5.64 14.56 15.22; Cl115 0.93 9.94 16.71; O118 4.98 10.99 17.45; C119 5.73 11.57 18.40; C120 6.75 10.68 19.07; C121 5.62 12.84 18.88; C122 4.94 14.06 18.52; C123 4.29 14.79 19.66; N124 4.89 14.61 17.35; H125 6.50 10.54 20.13; H126 6.79 9.70 18.60; H127 7.73 11.14 19.01; H128 6.17 12.97 19.80; H129 4.30 15.87 19.50; H130 3.24 14.47 19.69; H131 4.74 14.54 20.61; H132 4.37 15.48 17.40; O133 4.18 9.46 20.04; C134 3.88 9.96 21.18; C135 4.67 9.44 22.34; C136 2.90 10.92 21.35; C137 2.16 11.41 20.26; C138 1.14 12.48 20.50; N139 2.31 10.94 19.04; H140 4.54 8.35 22.39; H141 5.74 9.62 22.17; H142 4.37 9.88 23.28; H143 2.71 11.32 22.34; H144 1.05 13.14 19.64; H145 0.16 12.01 20.66; H146 1.38 13.06 21.39; H147 1.73 11.48 18.39; O148 4.87 7.95 18.23; C149 4.93 7.04 19.15; C150 6.26 6.82 19.78; C151 3.80 6.35 19.54; C152 2.51 6.62 19.05; C153 1.43 5.61 19.30; N154 2.21 7.72 18.36; H155 7.06 6.98 19.07; H156 6.36 7.57 20.58; H157 6.34 5.83 20.23; H158 3.93 5.50 20.20; H159 0.50 6.09 19.60; H160 1.22 5.08 18.37; H161 1.75 4.87 20.04; H162 1.24 7.72 18.07"}, {"state": "Hacnac", "formula": "C₅H₉NO", "bonded_neighbours_Å": {"H1": "N8 1.02"}, "bader_charges_e": {"H1": 0.51, "O2": -1.21, "N8": -1.28}}, {"state": "HCl", "formula": "HCl", "bonded_neighbours_Å": {"H1": "Cl2 1.28"}, "bader_charges_e": {"H1": 0.29, "Cl2": -0.29}}, {"state": "the surface without its Hf atom and 4 Cl", "formula": "Hf₃₅O₆₀Cl₂₀", "other_starts_relaxed_by_dft_lie_higher_by_eV": [0.0, 0.34, 0.34, 0.5], "bonded_neighbours_Å": {"Cl115": "Hf94 2.48, Hf101 2.60", "O104": "Hf88 1.93, Hf101 1.98", "Hf101": "O104 1.98, O98 1.98, O77 2.00, O93 2.15, O87 2.29, Cl115 2.60", "Hf94": "O99 2.06, O85 2.11, O82 2.12, O93 2.16, O73 2.22, Cl115 2.48, Cl111 2.68", "Cl108": "Hf59 2.53, Hf89 2.55", "Cl109": "Hf95 2.54, Hf100 2.62", "Hf89": "O105 2.04, O80 2.05, O85 2.20, O83 2.25, O71 2.34, Cl114 2.38, Cl108 2.55", "Hf88": "O104 1.93, O84 2.08, O92 2.14, O79 2.20, O72 2.24, O87 2.26, Cl113 2.69"}, "gap_eV": {"r²SCAN+rVV10": 3.48, "HSE06-D3(BJ)": 4.45}, "dipole_e_Å": 0.34, "positions_Å": "Hf88 2.24 9.04 14.48; Hf89 7.80 5.41 14.71; Hf94 8.46 9.37 14.71; Hf101 5.12 10.62 14.81; O104 3.85 9.27 15.52; Cl108 5.81 6.82 13.96; Cl109 3.71 5.14 16.27; Cl115 6.57 9.03 16.29"}, {"state": "HfCl(acnac)₃", "formula": "HfC₁₅H₂₄N₃O₃Cl", "other_starts_relaxed_by_dft_lie_higher_by_eV": [0.09], "bonded_neighbours_Å": {"Hf1": "O3 2.07, O33 2.11, O18 2.12, N24 2.23, N39 2.25, N9 2.28, Cl2 2.47"}, "bader_charges_e": {"Hf1": 2.68, "Cl2": -0.73, "O3": -1.26, "N9": -1.29, "O18": -1.26, "N24": -1.3, "O33": -1.26, "N39": -1.29}, "homo_lumo_gap_eV": {"r²SCAN+rVV10": 3.43, "HSE06-D3(BJ)": 4.22}, "positions_Å": "Hf1 11.05 10.64 11.04; Cl2 10.61 11.48 13.32; O3 11.60 10.77 9.05; C4 12.23 11.59 8.27; C5 12.60 11.02 6.93; C6 12.54 12.88 8.61; C7 12.21 13.48 9.85; C8 12.62 14.92 10.04; N9 11.58 12.85 10.80; H10 11.69 10.68 6.43; H11 13.11 11.75 6.31; H12 13.23 10.15 7.08; H13 13.06 13.49 7.88; H14 12.21 15.54 9.24; H15 12.29 15.31 11.00; H16 13.71 15.00 9.99; H17 11.45 13.41 11.64; O18 13.15 10.70 11.34; C19 13.97 10.22 12.21; C20 15.29 10.92 12.29; C21 13.69 9.13 13.01; C22 12.51 8.38 12.88; C23 12.39 7.12 13.69; N24 11.52 8.74 12.10; H25 15.75 10.93 11.29; H26 15.13 11.96 12.58; H27 15.97 10.45 12.99; H28 14.45 8.78 13.69; H29 13.34 6.59 13.76; H30 12.08 7.38 14.71; H31 11.64 6.44 13.27; H32 10.77 8.05 12.07; O33 9.82 9.14 10.22; C34 8.87 9.12 9.34; C35 8.70 7.82 8.62; C36 8.04 10.19 9.10; C37 8.09 11.39 9.84; C38 6.96 12.36 9.66; N39 9.07 11.65 10.67; H40 9.63 7.58 8.10; H41 8.52 7.02 9.34; H42 7.88 7.85 7.90; H43 7.24 10.07 8.38; H44 6.03 11.93 10.03; H45 7.14 13.29 10.20; H46 6.82 12.59 8.61; H47 8.94 12.53 11.16"}, {"state": "HfCl₄", "formula": "HfCl₄", "bonded_neighbours_Å": {"Hf1": "Cl5 2.30, Cl4 2.30, Cl2 2.30, Cl3 2.30"}, "bader_charges_e": {"Hf1": 2.39, "Cl5": -0.6}}]}, "run_times": ["r²SCAN+rVV10 relaxation in our DFT code, with the learned potential PET-MAD choosing the steps, 31 runs (115 to 162 atoms): 49 to 596 s each on 16 vCPUs (AMD EPYC, AMD EPYC 9755, Intel Xeon).", "r²SCAN+rVV10 single point in our DFT code, with a search for lower electronic states, 31 runs (115 to 162 atoms): 109 to 971 s each on 16 vCPUs (AMD EPYC, AMD EPYC 9755, Intel Xeon, Intel Xeon 6975P-C, Intel Xeon Platinum 8259CL, Intel Xeon Platinum 8488C).", "search for low forms with the learned potential PET-MAD and D3(BJ), 8 runs (115 to 162 atoms): 2,218 to 4,947 s each on 16 vCPUs (AMD EPYC, Intel Xeon).", "search for low forms with the learned potential PET-MAD and D3(BJ), 3 runs (115 to 120 atoms): 1,703 to 2,134 s each on 32 vCPUs (AMD EPYC, Intel Xeon).", "rev-vdW-DF2 single point in our DFT code, with a search for lower electronic states, 5 runs (115 to 162 atoms): 59 to 220 s each on 16 vCPUs (AMD EPYC, AMD EPYC 9755, Intel Xeon).", "RPBE single point in our DFT code, with a search for lower electronic states, 5 runs (115 to 162 atoms): 42 to 225 s each on 16 vCPUs (AMD EPYC, AMD EPYC 9755, Intel Xeon).", "HSE06-D3(BJ) single point in our DFT code, with a search for lower electronic states, 3 runs (120 to 162 atoms): 22 to 30 s each on one H100.", "ωB97M-V single point in our DFT code, with a search for lower electronic states, 3 runs (120 to 162 atoms): 77 to 97 s each on one H100.", "search for a molecule's low forms with the learned potential OrbMol-v2, 4 runs (2 to 47 atoms): 9 to 293 s each on 8 vCPUs (AMD EPYC, Intel Xeon).", "r²SCAN+rVV10 relaxation of a molecule in our DFT code, with the learned potential OrbMol-v2 choosing the steps, 5 runs (2 to 47 atoms): 13 to 210 s each on 16 vCPUs (AMD EPYC, Intel Xeon).", "r²SCAN+rVV10 single point of a molecule in our DFT code, with a search for lower electronic states, 3 runs (2 to 16 atoms): 37 to 53 s each on 8 vCPUs (AMD EPYC).", "rev-vdW-DF2 single point of a molecule in our DFT code, with a search for lower electronic states, 3 runs (2 to 16 atoms): 21 to 33 s each on 8 vCPUs (AMD EPYC).", "RPBE single point of a molecule in our DFT code, with a search for lower electronic states, 3 runs (2 to 16 atoms): 9 to 18 s each on 8 vCPUs (AMD EPYC).", "HSE06-D3(BJ) single point of a molecule in our DFT code, with a search for lower electronic states (16 atoms): 19 s on one H200.", "ωB97M-V single point of a molecule in our DFT code, with a search for lower electronic states, 2 runs (5 to 16 atoms): 16 to 20 s each on one H200.", "HSE06-D3(BJ) single point of a molecule in our DFT code, with a search for lower electronic states (2 atoms): 17 s on 8 vCPUs (AMD EPYC).", "ωB97M-V single point of a molecule in our DFT code, with a search for lower electronic states (2 atoms): 60 s on 8 vCPUs (AMD EPYC).", "HSE06-D3(BJ) single point in our DFT code, with a search for lower electronic states (115 atoms): 23 s on one H200.", "ωB97M-V single point in our DFT code, with a search for lower electronic states (115 atoms): 60 s on one H200.", "r²SCAN+rVV10 single point of a molecule in our DFT code, with a search for lower electronic states, 2 runs (47 atoms): 280 to 616 s each on 16 vCPUs (Intel Xeon).", "rev-vdW-DF2 single point of a molecule in our DFT code, with a search for lower electronic states (47 atoms): 107 s on 16 vCPUs (AMD EPYC 9755).", "RPBE single point of a molecule in our DFT code, with a search for lower electronic states (47 atoms): 77 s on 16 vCPUs (AMD EPYC 9755).", "HSE06-D3(BJ) single point of a molecule in our DFT code, with a search for lower electronic states (47 atoms): 255 s on 16 vCPUs (Intel Xeon).", "a run of our DFT code that needed more memory (47 atoms): 256 s on 16 vCPUs (Intel Xeon).", "ωB97M-V single point of a molecule in our DFT code, with a search for lower electronic states (47 atoms): 41 s on one H100.", "HSE06-D3(BJ) single point of a molecule in our DFT code, with a search for lower electronic states (5 atoms): 12 s on one H100.", "HSE06-D3(BJ) single point in our DFT code, with a search for lower electronic states (115 atoms): 547 s on 16 vCPUs (AMD EPYC).", "ωB97M-V single point in our DFT code, with a search for lower electronic states (115 atoms): 2,744 s on 16 vCPUs (AMD EPYC)."]}